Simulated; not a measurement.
{"formula": "Cu2Au3Al2", "space_group": "C2/m", "property": "orbital make-up of the electronic states", "method": {"name": "r²SCAN, with Löwdin's projections of the states", "program": "our DFT code", "known_error": "In our tests on 61 crystals, our DFT code and VASP agreed within 0.05 eV on a centre and 1 point on a share nine times in ten, but another choice of orbitals often changes a share by 10 to 60% of itself, and typically moves a centre by 0.1 eV, or by 0.3 for an early metal's d and 0.7 for a metal's p."}, "notes": ["Our DFT code projects the states on free atoms' orbitals, made orthogonal by Löwdin's method, and our own script averages over energy, so counts and shares are approximate.", "A shell's centre is the mean energy of the middle 80% of its filled states, over all its element's atoms, and its marks are the means around their 10% and 90% points. Its count includes its share of the bonds, so a formally empty shell has one too.", "Energies are from the Fermi level, and states are counted down to −12 eV, or −17 for Al 3p. A shell may have gaps between its marks, so its centre is a mean and needn't be a level. Weight in a distant band can pull a mark far out, and the centre too.", "Densities of states are of both spins, and are converged to about 5%, except beside narrow peaks and in dips. Those at the Fermi level are averaged over about 0.1 eV, so beside a steep edge they take in its tail.", "These states are calculated without spin–orbit coupling, which would split Au 5d."], "caution": "Some of these results are doubtful; see the notes after them.", "structure": {"cell": {"a": 11.289, "b": 2.961, "c": 6.608, "beta": 105.72}, "sites": [["Cu", "4i", 0.119, 0, 0.4241], ["Au", "2a", 0, 0, 0], ["Au", "4i", 0.2694, 0, 0.8106], ["Al", "4i", 0.4279, 0, 0.2858]], "relaxed_in": "r²SCAN", "starting_structure": "a calculated one from the Alexandria database"}, "values": {"filled_shells": {"Cu 3d": {"electrons_per_atom": 9.8, "centre_eV": -3.35, "lower_mark_eV": -4.9, "upper_mark_eV": -2.5}, "Au 5d": {"electrons_per_atom": 9.7, "centre_eV": -5.25, "lower_mark_eV": -6.9, "upper_mark_eV": -3.1}, "Al 3p": {"electrons_per_atom": 2.6, "centre_eV": -4.48, "lower_mark_eV": -8.4, "upper_mark_eV": -0.7}}, "states_at_the_fermi_level_per_eV_per_atom": 0.27, "mean_states_per_eV_per_atom_in_ranges_from_the_fermi_level": {"−1.5 to 0 eV": 0.29, "−0.3 to 0 eV": 0.27, "0 to 0.3 eV": 0.25, "0 to 1.5 eV": 0.25}, "shares_at_the_fermi_level_percent": {"Al 3p": 37, "Au 5d": 12, "Cu 3d": 10, "the rest": 41}, "states_at_the_fermi_level_per_eV_per_atom_of_its_element": {"Cu 3d": 0.095, "Au 5d": 0.076, "Al 3p": 0.34}}, "ground_state": {"method": "r²SCAN", "program": "our DFT code", "energy_above_hull_meV_per_atom": 81, "magnetic_order": "none"}, "notes_on_the_results": {"notes": ["Within 1.5 eV of the Fermi level the density of states, per eV and atom and averaged over about 0.1 eV, is highest (0.33) at the lower end of that range. Within 1.5 eV of the Fermi level it is lowest (0.22) at +0.45 eV.", "The rest of the states lies in shells that aren't named, such as most elements' outer s, or in no orbital, as between the atoms. At the Fermi level it is so large that the named shells are a poor description. Most metals' empty p shells aren't projected on, so their neighbours' counts and shares take in part of that weight.", "The remaining notes are on the crystal's structure and ground state.", "Started from a learned potential's guess instead, DFT relaxes the crystal into another form, with space group C2/m and 14.90 Å³ per atom, which is 41 meV per atom lower, and which the energy above the hull doesn't count."]}, "run_times": {"this_property": ["Our DFT code, r²SCAN single point with density of states (7 atoms, 864 k-points, 5,819-point k-mesh for the density of states): 40 s on 16 vCPUs (AMD EPYC)."]}}